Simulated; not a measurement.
{"formula": "CeFeGe3", "space_group": "I4mm", "property": "phonon spectrum", "method": {"name": "harmonic phonons by finite displacements in r²SCAN", "program": "The DFT code for the forces and phonopy 4.13 for the interpolation, with our own scripts for the force constants and sums", "known_error": "In our tests on crystals that r²SCAN makes magnetic metals, the highest optical frequency at Γ, without any longitudinal shift, was typically 4% from the measured one and at worst 19% (12 crystals), but it gave a stable ferromagnet (hcp Co) a large imaginary mode in two programs."}, "notes": ["The force constants are from frozen waves at 10 distinct wavevectors, on a superlattice that is at least 12 Å across.", "The electrons are smeared by 0.15 eV, which weakens any anomaly that comes from the Fermi surface.", "The sums over the modes are given whether or not the crystal survives to each temperature, and leave out anharmonicity, thermal expansion, the electrons' part and the spins' part.", "The forces are those of its calculated ferrimagnetic order at 0 K.", "The k-points can move a metal's low modes far: in our tests a denser mesh raised one by half in one metal, and made a large imaginary one real in another.", "The spectrum is that of this magnetic state, and weak moments that the real metal lacks could hide an instability.", "An instability that the Fermi surface causes between the calculated wavevectors could be missed, as could a weak one to a uniform strain.", "The Debye temperature is that of a Debye spectrum with the same mean frequency, and can lie far from the usual one, which rests on the sound waves.", "The dispersion's lines are in the reciprocal axes of the conventional cell, and run from Γ up to the wave that doubles the primitive cell. A point with * is interpolated, which is least sure for the lowest branches, and can make a real mode imaginary.", "Wavevectors q are in the reciprocal axes of the conventional cell.", "The remaining notes are on the crystal's structure and ground state.", "r²SCAN leaves the 4f electron of trivalent Ce at the Fermi level, which can make an insulator a metal. A partly filled 4f shell has several states in r²SCAN, and a calculation can end in one that is up to 0.1 eV per atom above the lowest. r²SCAN puts the magnetic metals Cr, Fe and Co too low in energy beside many of their compounds, so one that has been made can seem unstable, most of all where that element is among its competing phases.", "r²SCAN can give a metal moments that are too large, or that the real one lacks, and can choose the wrong order."], "structure": {"cell": {"a": 4.32, "c": 9.945}, "sites": [["Ce", "2a", 0, 0, 0], ["Fe", "2a", 0, 0, 0.3273], ["Ge", "2a", 0, 0, 0.5559], ["Ge", "4b", 0, 0.5, 0.2372]], "relaxed_in": "r²SCAN", "starting_structure": "a calculated one from the Materials Project"}, "values": {"has_imaginary_modes": false, "highest_frequency_cm-1": 322, "optical_frequencies_at_gamma_cm-1": [98, 98, 118, 135, 135, 138, 161, 161, 184, 300, 306, 306], "frequencies_at_zone_boundary_cm-1": {"q = (0, 0, 1)": [63, 63, 77, 77, 107, 129, 129, 137, 137, 161, 161, 161, 307, 307, 310], "q = (1/2, 1/2, 0)": [71, 82, 85, 94, 117, 126, 131, 141, 169, 181, 208, 213, 256, 263, 316], "q = (1/2, 0, 1/2)": [82, 88, 95, 101, 104, 113, 122, 141, 145, 151, 165, 212, 266, 309, 311]}, "dispersion_cm-1": {"(ζ, 0, 0)": {"ζ = 0": [0, 0, 0, 98, 98, 118, 135, 135, 138, 161, 161, 184, 300, 306, 306], "ζ = 1/4*": [46, 52, 73, 98, 101, 115, 128, 129, 153, 163, 171, 179, 285, 307, 309], "ζ = 1/2": [84, 88, 98, 101, 101, 112, 125, 133, 144, 154, 166, 212, 263, 308, 312], "ζ = 3/4*": [77, 83, 86, 87, 109, 122, 131, 139, 147, 154, 161, 173, 283, 308, 318], "ζ = 1": [63, 63, 77, 77, 107, 129, 129, 137, 137, 161, 161, 161, 307, 307, 310]}, "(ζ, ζ, 0)": {"ζ = 0": [0, 0, 0, 98, 98, 118, 135, 135, 138, 161, 161, 184, 300, 306, 306], "ζ = 1/8*": [33, 38, 55, 98, 102, 115, 126, 146, 147, 156, 165, 181, 293, 302, 311], "ζ = 1/4": [60, 65, 95, 98, 106, 117, 119, 146, 160, 165, 175, 180, 283, 290, 315], "ζ = 3/8*": [70, 88, 89, 93, 110, 117, 134, 147, 160, 178, 195, 198, 270, 271, 316], "ζ = 1/2": [71, 82, 85, 94, 117, 126, 131, 141, 169, 181, 208, 213, 256, 263, 316]}, "(0, 0, ζ)": {"ζ = 0": [0, 0, 0, 98, 98, 118, 135, 135, 138, 161, 161, 184, 300, 306, 306], "ζ = 1/4*": [20, 20, 38, 96, 96, 120, 134, 134, 138, 162, 162, 182, 301, 306, 306], "ζ = 1/2": [39, 39, 71, 90, 90, 126, 133, 133, 137, 162, 162, 177, 303, 306, 306], "ζ = 3/4*": [55, 55, 83, 83, 96, 130, 130, 133, 137, 161, 161, 168, 307, 307, 308], "ζ = 1": [63, 63, 77, 77, 107, 129, 129, 137, 137, 161, 161, 161, 307, 307, 310]}}, "density_of_states": {"bin_width_cm-1": 20, "percent_of_modes": [0, 1, 2, 7, 17, 10, 14, 11, 12, 3, 3, 0, 0, 5, 5, 9, 0]}, "mean_frequency_cm-1": 159, "mean_frequency_by_element_cm-1": {"Ce": 102, "Fe": 243, "Ge": 151}, "debye_temperature_of_the_mean_frequency_K": 306, "widest_gap_cm-1": 43, "branch_groups": [{"branches": 12, "range_cm-1": [0, 213], "kinetic_energy_percent": {"Ge": 67, "Ce": 25}}, {"branches": 3, "range_cm-1": [256, 322], "kinetic_energy_percent": {"Fe": 69, "Ge": 31}}], "zero_point_energy_meV_per_atom": 29.6, "vibrational_free_energy_meV_per_atom": {"50 K": 29, "100 K": 25, "200 K": 5, "298 K": -27, "600 K": -166, "1000 K": -409}, "vibrational_entropy_J_per_K_mol_atoms": {"50 K": 3.7, "100 K": 12.3, "200 K": 25.9, "298 K": 35.1, "600 K": 52.0, "1000 K": 64.6}, "isochoric_heat_capacity_J_per_K_mol_atoms": {"50 K": 8.2, "100 K": 16.5, "200 K": 22.0, "298 K": 23.5, "600 K": 24.6, "1000 K": 24.8}, "isochoric_specific_heat_at_298_K_J_per_g_K": 0.284, "mean_on_site_force_constant_N_per_m": {"Ce": 94, "Fe": 215, "Ge": 114}, "rms_displacement_along_one_axis_at_298_K_Å": {"Ce": 0.083, "Fe": 0.071, "Ge": 0.088}, "rms_displacement_along_one_axis_at_0_K_Å": {"Ce": 0.036, "Fe": 0.039, "Ge": 0.043}, "rms_displacement_by_axis_at_298_K_Å": {"Ce": {"c": 0.083, "perpendicular to c": 0.084}, "Fe": {"c": 0.072, "perpendicular to c": 0.071}, "Ge": {"c": 0.085, "perpendicular to c": 0.089}}}, "ground_state": {"method": "r²SCAN", "program": "dft", "energy_above_hull_meV_per_atom": 18, "magnetic_order": "ferrimagnetic"}, "notes_on_the_results": {"notes": ["The zone's boundary is listed only where a wave doubles the cell. The softest mode there has 54% of its kinetic energy on Ce and 38% on Ge, and moves the atoms mostly perpendicular to c. Ce moves furthest."]}, "run_times": {"this_property": ["r²SCAN single point (5 atoms, 1,024 k-points, spin-polarised): 3.0 min on 4 vCPUs (Intel Xeon).", "r²SCAN single point, 58 runs (spin-polarised): from 3.4 min (5 atoms, 1,024 k-points) to 50 min (20 atoms, 256 k-points) on 16 vCPUs (Intel Xeon), summing to 20 h.", "r²SCAN single point, with its SCF unconverged (20 atoms, 256 k-points, spin-polarised): 43 min on 16 vCPUs (Intel Xeon).", "phonopy, phonon spectrum and thermal properties from given force constants (5 atoms): 3 s on 4 vCPUs (AMD EPYC).", "phonopy, phonon density of states from given force constants (5 atoms): 2 s on 4 vCPUs (AMD EPYC).", "phonopy, phonon dispersion from given force constants (5 atoms): 2 s on 4 vCPUs (AMD EPYC).", "Together these used 328 vCPU-hours."]}}